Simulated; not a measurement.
{"formula": "K2PdH6", "space_group": "Fm-3m", "property": "effective masses", "method": {"name": "r²SCAN without spin–orbit coupling or phonons, as the bare bands' conductivity masses, averaged over each edge's carriers at 300 K", "program": "The DFT code and BoltzTraP2 26.3.1", "known_error": "We have no test on bands as narrow as its holes', whose masses depend strongly on the functional, and whose real carriers often hop as small polarons, while in our tests the electrons' masses of 12 semiconductors were 8% off HSE06's."}, "notes": ["The distance to the next band is the least at one k-point, among the states within 0.1 eV of the edge.", "Coordinates of k are in the reciprocal axes of the conventional cell.", "The remaining notes are on the crystal's structure and ground state.", "The gap in r²SCAN is typically 20 to 30% too narrow, by our tests."], "structure": {"cell": {"a": 8.133}, "sites": [["K", "8c", 0.25, 0.25, 0.25], ["Pd", "4a", 0, 0, 0], ["H", "24e", 0.2002, 0, 0]], "relaxed_in": "r²SCAN", "starting_structure": "a calculated one from the Alexandria database"}, "values": {"electron_mass_mₑ": 0.61, "electron_density_of_states_mass_mₑ": 1.2, "effective_density_of_conduction_states_at_300_K_per_cm3": 3.5e+19, "conduction_bottom_at": "X", "distance_to_the_next_conduction_band_eV": 2.46, "hole_mass_mₑ": 4.0, "hole_density_of_states_mass_mₑ": 23, "effective_density_of_valence_states_at_300_K_per_cm3": 2.7e+21, "valence_top_at": "near k = (0.54, 0.54, 0)", "distance_to_the_next_valence_band_eV": 0.0}, "ground_state": {"method": "r²SCAN", "program": "dft", "energy_above_hull_meV_per_atom": 0, "magnetic_order": "none"}, "run_times": {"this_property": ["r²SCAN single point with band energies, 4 runs (9 atoms, 4×4×4 k-mesh): from 6 s (bands at 1 k-point) to 8 s (bands at 123 k-points) on 4 vCPUs (Intel Xeon), summing to 28 s.", "r²SCAN single point with band energies, 3 runs (9 atoms, 4×4×4 k-mesh): from 5 s (bands at 248 k-points) to 10 s (bands at 320 k-points) on 16 vCPUs (Intel Xeon), summing to 23 s.", "BoltzTraP2, band interpolation and Boltzmann transport (9 atoms, 4 bands, 371 irreducible k-points): 13 s on 4 vCPUs (AMD EPYC).", "Together these used 8.9 vCPU-minutes."]}}